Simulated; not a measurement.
{"formula": "Sr2Pd3AuAs4", "space_group": "P-4m2", "property": "Mössbauer parameters", "of": {"nucleus": "197Au"}, "method": {"name": "r²SCAN", "program": "dft", "known_error": "Those of linear gold(I) were 11 to 38% too small, and those of square-planar gold(III) up to 1.9 mm/s off, most of all where the measured one is near zero."}, "notes": ["The parameters are for atoms at rest. Velocities are for the γ ray of 77.3 keV.", "The values leave out spin–orbit coupling."], "structure": {"cell": {"a": 4.478, "c": 10.186}, "sites": [["Sr", "2g", 0, 0.5, 0.2521], ["Pd", "1a", 0, 0, 0], ["Pd", "2g", 0, 0.5, 0.6164], ["Au", "1b", 0.5, 0.5, 0], ["As", "1c", 0.5, 0.5, 0.5], ["As", "1d", 0, 0, 0.5], ["As", "2g", 0, 0.5, 0.8609]], "relaxed_in": "r²SCAN", "starting_structure": "a calculated one from the Alexandria database"}, "values": {"sites": {"Au": {"isomer_shift_mm_per_s": null, "quadrupole_splitting_mm_per_s": 0}}}, "ground_state": {"method": "r²SCAN", "program": "dft", "energy_above_hull_meV_per_atom": 45, "magnetic_order": "none"}, "notes_on_the_results": {"notes": ["At Au the isomer shift comes out as +1.05 mm/s.", "By Löwdin's projections in the DFT code, Au's d orbitals hold 9.63 electrons. These counts move charge from anions to cations, so they compare only between sites with like neighbours, and to about 0.03 electron.", "The isomer shift is against a source in Pt, from the density at the nucleus by a straight line that is fitted to the measured shifts of 12 sites. It misses those by nearly a fifth of their range, so the shift isn't given as a value."]}, "run_times": {"this_property": ["r²SCAN single point with electric field gradients (10 atoms, 1,960 k-points): 2.2 min on 4 vCPUs (Intel Xeon).", "r²SCAN single point with electric field gradients on a coarser k-mesh as a check (10 atoms, 968 k-points): 2.3 min on 4 vCPUs (Intel Xeon).", "r²SCAN single point (10 atoms, 432 k-points): 48 s on 4 vCPUs (AMD EPYC).", "Together these used 21 vCPU-minutes."]}}